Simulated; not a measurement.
{"formula": "K3LaTh2Te6", "space_group": "C2/m", "property": "electric field gradients and quadrupole couplings", "method": {"name": "r²SCAN+rVV10", "program": "dft", "known_error": "In our tests on 74 crystals, 83 quadrupole couplings of various elements lay typically 10% from the measured ones, and within 25% four times in five, though small ones can be far off."}, "notes": ["The gradients are for atoms at rest. Vzz is the tensor's principal value of largest size. A coupling is the size of eQVzz/h, for the isotope's tabulated quadrupole moment Q (Stone, IAEA, INDC(NDS)-0833, 2021). A site's number counts its element's sites in the structure's order.", "Spin–orbit coupling is left out, which can move the gradients at and beside Th and Te. In our tests it moved some heavy elements' by next to nothing, and Bi's in Bi₂Se₃ by over half.", "We haven't compared a gradient at Th with measurement, so the known error doesn't cover it."], "values": {"sites": {"K1": {"Vzz_1e21_V_per_m2": -0.84, "asymmetry": 0.13, "isotope": "39K", "quadrupole_coupling_size_MHz": 1.22, "highest_NQR_line_MHz": 0.612}, "K2": {"Vzz_1e21_V_per_m2": -0.77, "asymmetry": 0.15, "isotope": "39K", "quadrupole_coupling_size_MHz": 1.13, "highest_NQR_line_MHz": 0.565}, "La": {"Vzz_1e21_V_per_m2": 0.68, "asymmetry": 0.04, "Vzz_axis": "at 52° to its shortest bond (to Te)", "isotope": "139La", "quadrupole_coupling_size_MHz": 3.37, "highest_NQR_line_MHz": 0.721}, "Th": {"Vzz_1e21_V_per_m2": -2.33, "asymmetry": 0.01, "isotope": "229Th", "quadrupole_coupling_size_MHz": 175, "highest_NQR_line_MHz": 52.5}, "Te1": {"Vzz_1e21_V_per_m2": 0.76, "asymmetry": 0.68}, "Te2": {"Vzz_1e21_V_per_m2": 0.68, "asymmetry": 0.37}}}, "structure": {"cell": {"a": 7.834, "b": 13.576, "c": 8.648, "beta": 107.59}, "sites": [["K", "2a", 0, 0, 0], ["K", "4g", 0, 0.3362, 0], ["La", "2d", 0, 0.5, 0.5], ["Th", "4h", 0, 0.1672, 0.5], ["Te", "4i", 0.2333, 0, 0.723], ["Te", "8j", 0.2453, 0.3297, 0.7244]], "relaxed_in": "r²SCAN+rVV10", "starting_structure": "a calculated one from the Alexandria database"}, "ground_state": {"method": "r²SCAN+rVV10", "program": "dft", "energy_above_hull_meV_per_atom": 34, "magnetic_order": "none"}, "notes_on_the_results": {"notes": ["At K1, K2, Th, Te1 and Te2, a coarser mesh of k-points may change the gradient by up to a quarter, or by 0.04 × 10²¹ V/m² where it is small."]}, "run_times": {"this_property": ["r²SCAN+rVV10 single point with electric field gradients, 2 runs (12 atoms): 31 s (245 k-points) and 37 s (448 k-points) on 16 vCPUs (Intel Xeon)."]}}